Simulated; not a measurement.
{"formula": "BaLaAuTe3", "space_group": "Cmcm", "property": "band gap under pressure", "method": {"name": "r²SCAN+rVV10, from cells of slightly less and more volume with the shape and atoms relaxed, at 0 K", "program": "dft", "known_error": "In our tests of r²SCAN on nine mostly stiff crystals without moments, the gap's dE/d ln V was on average 1.0 eV from the measured one and its dE/dP 7 meV per GPa, though a soft crystal's error per GPa can be many times that."}, "notes": ["The slopes leave out spin–orbit coupling, which can change them.", "The remaining notes are on the crystal's structure and ground state.", "Without spin–orbit coupling, a narrow gap in r²SCAN+rVV10 of a compound of Sb, Te, Hg or Tl can be too wide as well as too narrow.", "With spin–orbit coupling a gap in r²SCAN+rVV10 is usually too narrow, so it needn't be nearer the real one than the gap without."], "caution": "Some of these results are doubtful; see the notes after them.", "structure": {"cell": {"a": 4.558, "b": 15.025, "c": 11.762}, "sites": [["Ba", "4c", 0, 0.2461, 0.25], ["La", "4a", 0, 0, 0], ["Au", "4c", 0, 0.5333, 0.25], ["Te", "4c", 0, 0.92, 0.25], ["Te", "8f", 0, 0.3553, 0.5614]], "relaxed_in": "r²SCAN+rVV10", "starting_structure": "a calculated one from the Alexandria database"}, "values": {"gap_slope_with_pressure_meV_per_GPa": -38.0, "gap_slope_with_log_volume_eV": 1.48, "least_direct_gap_slope_with_log_volume_eV": 0.79, "hydrostatic_bulk_modulus_GPa": 38.8}, "ground_state": {"method": "r²SCAN+rVV10", "program": "dft", "energy_above_hull_meV_per_atom": 0, "band_gap_eV": 1.11, "band_gap_with_spin_orbit_eV": 0.96, "magnetic_order": "none"}, "notes_on_the_results": {"notes": ["With 2% less and more volume (steps of 0.02 in ln V), and the shape and atoms relaxed, the pressure changes by +0.81 and −0.74 GPa, which is a bulk modulus of 38.8 GPa. Each 1% of volume changes a by 0.26%, b by 0.40% and c by 0.34%.", "The r²SCAN+rVV10 gap changes by −31 meV when squeezed and by +28 meV when stretched, so dE/d ln V is 1.48 eV and dE/dP is −38.0 meV per GPa.", "The least direct gap changes by −17 meV when squeezed and by +14 meV when stretched, so its dE/d ln V is 0.79 eV and its dE/dP is −20.2 meV per GPa.", "A slope of under 1 eV in the volume is within the method's error, so even its sign is unsure."]}, "run_times": {"this_property": ["r²SCAN+rVV10 relaxation in a fixed cell, 6 runs (12 atoms, 96 k-points): from 8 s (1 step) to 24 s (5 steps) on 16 vCPUs (AMD EPYC), summing to 1.8 min.", "r²SCAN+rVV10 single point with band energies, 3 runs (12 atoms, 24 k-points, bands at 56 k-points): 9 to 11 s each on 16 vCPUs (AMD EPYC), summing to 29 s.", "Together these used 37 vCPU-minutes."]}}